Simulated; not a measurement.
{"formula": "Ba4Sr2La2Co4O15", "space_group": "Cc", "property": "orbital make-up of the electronic states", "method": {"name": "r²SCAN+U (U = 2.3 eV on Co), with Löwdin's projections of the states", "program": "our DFT code", "known_error": "In our tests on eleven compounds of Cr to Ni, VASP's U, which acts on other orbitals than our DFT code's, gave the d states 1 to 9 points more of the valence edge, in one made the lowest empty state another band's, and moved the d states' centre up by up to 0.4 eV and the anion's p down by up to 0.6 in the five where those were compared, while another choice of orbitals often changes a share by 10 to 60% of itself."}, "notes": ["Our DFT code projects the states on free atoms' orbitals, made orthogonal by Löwdin's method, and our own script averages over energy, so counts and shares are approximate.", "A shell's centre is the mean energy of the middle 80% of its filled states, over all its element's atoms, and its marks are the means around their 10% and 90% points. Its count includes its share of the bonds, so a formally empty shell has one too.", "What a shell has below the lowest energy that is counted, as in the 2s bands of N, O and F, is left out, so its count can be short.", "Energies are from the valence-band top, and states are counted down to −12 eV, or −17 for Ba 5p. A shell may have gaps between its marks, so its centre is a mean and needn't be a level. Weight in a distant band can pull a mark far out, and the centre too.", "The U lowers the filled states of the shell that it acts on and raises the empty ones, so these figures depend on its size.", "The shares of the highest filled and the lowest empty state are means over any states that are degenerate with them. Those within 0.3 eV can differ, since a flatter band nearby can outweigh that state.", "The rest of the states lies in shells that aren't named, such as most elements' outer s, or in no orbital, as between the atoms. Most metals' empty p shells aren't projected on, so their neighbours' counts and shares take in part of that weight.", "The empty d shells of Ba and Sr are projected on for the shares, and not for the counts.", "The d shells of Ba, Sr and La are wide enough to take in part of the neighbours' states, so their weight in the filled states can be too high.", "The f shell of La is empty in the free atom, so its count is mixed in from other states, and its weight in the filled states depends much on the projection.", "These states are calculated without spin–orbit coupling, which would split Ba 5p.", "The remaining notes are on the crystal's structure and ground state.", "In our tests on oxides, the gap in r²SCAN with a U missed measured ones by 0.5 eV on average, and was about as often too wide as too narrow.", "r²SCAN+U can choose the wrong magnetic order, or give one to a crystal that really has none."], "caution": "The crystal's structure or ground state is in some doubt; see the notes after the results.", "structure": {"cell": {"a": 11.759, "b": 20.422, "c": 6.896, "beta": 90.67}, "sites": [["Ba", "4a", 0, 0.0859, 0], ["Ba", "4a", 0.0182, 0.4128, 0.4916], ["Ba", "4a", 0.2629, 0.1745, 0.4997], ["Ba", "4a", 0.2626, 0.3331, 0.1824], ["Sr", "4a", 0.2603, -0.0001, 0.6765], ["Sr", "4a", 0.4747, 0.2616, 0.8384], ["La", "4a", 0.0457, 0.2619, 0.8391], ["La", "4a", 0.2599, 0.4769, 0.8329], ["Co", "4a", 0.0203, 0.4124, 0.0002], ["Co", "4a", 0.2607, 0.1739, 0.0061], ["Co", "4a", 0.262, 0.3326, 0.6434], ["Co", "4a", 0.5001, 0.411, 0.0028], ["O", "4a", 0.0349, 0.1623, 0.6427], ["O", "4a", 0.1182, 0.0418, 0.4122], ["O", "4a", 0.1205, 0.4705, 0.1314], ["O", "4a", 0.1327, 0.3773, 0.83], ["O", "4a", 0.1328, 0.1949, 0.1389], ["O", "4a", 0.1423, 0.2934, 0.5098], ["O", "4a", 0.2593, 0.2479, 0.8343], ["O", "4a", 0.2637, 0.4163, 0.4962], ["O", "4a", 0.2715, 0.0911, 0.9128], ["O", "4a", 0.3831, 0.376, 0.8318], ["O", "4a", 0.3865, 0.2927, 0.4949], ["O", "4a", 0.3958, 0.1944, 0.1467], ["O", "4a", 0.3952, 0.0436, 0.4198], ["O", "4a", 0.3987, 0.4678, 0.1346], ["O", "4a", 0.4937, 0.1634, 0.6325]], "relaxed_in": "r²SCAN+U (U = 2.3 eV on Co)", "starting_structure": "a calculated one from the Materials Project"}, "values": {"filled_shells": {"Ba 5p": {"electrons_per_atom": 5.9, "centre_eV": -11.29, "lower_mark_eV": -11.6, "upper_mark_eV": -10.7}, "La 5d": {"electrons_per_atom": 1.2, "centre_eV": -2.67, "lower_mark_eV": -5.4, "upper_mark_eV": -1.1}, "La 4f": {"electrons_per_atom": 0.2, "centre_eV": -1.71, "lower_mark_eV": -3.7, "upper_mark_eV": -0.4}, "Co 3d": {"electrons_per_atom": 6.9, "centre_eV": -4.35, "lower_mark_eV": -6.2, "upper_mark_eV": -0.8}, "O 2p": {"electrons_per_atom": 5.1, "centre_eV": -2.08, "lower_mark_eV": -4.2, "upper_mark_eV": -0.6}}, "shares_within_0.3_eV_of_the_valence_band_top_percent": {"O 2p": 65, "Co 3d": 28, "Ba 5d": 1, "La 5d": 1, "Sr 4d": 1, "La 4f": 1, "the rest": 3}, "shares_within_0.3_eV_of_the_conduction_band_bottom_percent": {"Co 3d": 76, "O 2p": 18, "Ba 5d": 1, "Sr 4d": 1, "La 5d": 1, "the rest": 2}, "shares_of_the_highest_filled_state_percent": {"O 2p": 57, "Co 3d": 37, "Ba 5d": 1, "La 5d": 1, "Sr 4d": 1, "the rest": 3}, "shares_of_the_lowest_empty_state_percent": {"Co 3d": 74, "O 2p": 18, "Sr 4d": 2, "Ba 5d": 1, "La 5d": 1, "the rest": 2}, "other_spins_edge_below_the_valence_band_top_eV": 0.05, "other_spins_edge_above_the_conduction_band_bottom_eV": 0.07, "top_and_bottom_have_opposite_spins": false}, "ground_state": {"method": "r²SCAN+U", "program": "our DFT code", "energy_above_hull_meV_per_atom": 0, "magnetic_order": "ferrimagnetic", "kind_of_order_is_decided_in_this_method": false}, "notes_on_the_results": {"notes": ["The highest energy at which Ba 5p holds most of the states is −11.03 eV, and the next band begins 4.70 eV above that.", "The remaining notes are on the crystal's structure and ground state.", "The magnetic order is undecided, since the lowest states are too close to rank with confidence.", "The electrons with a U may settle in several states, and this is the lowest that a search found in this cell."]}, "run_times": {"this_property": ["Our DFT code, r²SCAN+U single point with density of states, 2 runs (54 atoms, 36 k-points, 288-point k-mesh for the density of states, spin-polarised): 52 to 74 min each on 16 vCPUs (Intel Xeon).", "Of these, the runs added for the analysis of the shells (methods run: r²SCAN+U) used 20 vCPU-hours.", "Of these, the runs added for the analysis of the band edges (methods run: r²SCAN+U) used 14 vCPU-hours.", "A calculation may also rest on runs that weren't added for it."]}}